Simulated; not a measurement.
{"formula": "ScMg4Cu5", "space_group": "P4/mmm", "property": "optical response and colour of a metal", "method": {"name": "r²SCAN", "program": "dft", "known_error": "In our tests on 21 metals, its reflectance near 633 nm missed the measured one by 4 percentage points in the median, but by 19 to 28 in copper, TiN and AuAl₂, and in an earlier test by 38 in VN."}, "notes": ["The spectrum is that of independent particles, without local fields or spin–orbit coupling. The free electrons' damping isn't calculated, but taken as 0.1 eV. The transitions between bands are smeared by 0.1 eV, and their lifetimes, which would smooth peaks and dips, are left out.", "A reflectance is a flat surface's at normal incidence, and the colour is that of its mirror reflection in daylight. They and ε are means over polarisations. The film is free-standing and has that mean ε, and the sunlight is AM1.5G. The sphere is far smaller than the wavelength, and a value for a range is a mean over photon energy.", "r²SCAN puts the filled d bands of Cu too high, so any transitions from them begin too low, in a true metal by some tenths of an eV.", "The lowest plasmon is taken as the first energy at which ε₁ rises through zero with an ε₂ under 2, or under 5 if that zero is sharp. The strongest peak of energy loss can lie far higher. Over 8 eV ε₁ often grazes zero, so the plasmon can be many eV wide, and another zero could have counted. Its energy hasn't been tested against measurement."], "structure": {"cell": {"a": 3.143, "c": 15.789}, "sites": [["Sc", "1a", 0, 0, 0], ["Mg", "2g", 0, 0, 0.2051], ["Mg", "2g", 0, 0, 0.4024], ["Cu", "1d", 0.5, 0.5, 0.5], ["Cu", "2h", 0.5, 0.5, 0.1049], ["Cu", "2h", 0.5, 0.5, 0.306]], "relaxed_in": "r²SCAN", "starting_structure": "a calculated one from the Alexandria database"}, "values": {"unscreened_plasma_energy_of_free_electrons_eV": 6.6, "least_unscreened_plasma_energy_over_polarisations_eV": 6.17, "polarisation_of_plasmon_and_onset": "none, as they are those of the mean ε", "lowest_plasmon_eV": 12.65, "interband_onset_eV": null, "reflectance_percent": {"450 nm": 67, "550 nm": 70, "633 nm": 72, "650 nm": 73}, "permittivity_at_633_nm": {"ε1": -14, "ε2": 13}, "interband_ε2": {"0.5 eV": 116, "0.75 eV": 41, "1 eV": 20, "1.25 eV": 15, "1.5 eV": 14, "2 eV": 12, "3 eV": 6.7, "5 eV": 3.8}, "plasmonic_quality_−ε1/ε2_at_633_nm": 1.0, "colour_CIELAB": {"L*": 87, "a*": 0, "b*": 2, "C*": 2}, "sunlight_absorbed_by_an_opaque_piece_percent": 23, "daylight_through_a_10_nm_film_percent": 29, "width_of_hyperbolic_range_eV": 0.0, "absorption_of_a_small_sphere_in_water_um2_per_um3": {"400 to 700 nm": 21, "700 to 1350 nm": 3.2}, "mean_interband_ε2_from_800_to_2500_nm": 33}, "ground_state": {"method": "r²SCAN", "program": "dft", "energy_above_hull_meV_per_atom": 65, "magnetic_order": "none"}, "notes_on_the_results": {"notes": ["The free electrons' plasma energy is 6.60 eV (6.8 across c and 6.2 along c). With the transitions between bands, the lowest plasmon lies at 12.65 eV, where the mean ε₁ rises through zero and ε₂, with the free electrons' part, is 0.67.", "The mean ε₂ of the transitions between bands is already over 1 at 0.3 eV, the lowest energy that is looked at, so no onset is given. A clear window, in which it stays under 1 just above the plasmon, is looked for only where the plasmon lies under 5 eV.", "At 633 nm, depending on the polarisation, it reflects 70% across c and 76% along c, a contrast of 6 points.", "The absorption of a small sphere of it in water has no strong, clear peak between 0.5 and 5 eV, but rises to 139 μm² per μm³ by 5 eV. The sphere's plasmon needs ε₁ near −3.5 and a small ε₂."]}, "run_times": {"this_property": ["r²SCAN single point with independent-particle optics (10 atoms, 392 k-points, 129 bands, k·p interpolation between the k-points): 91 s on 4 vCPUs (Intel Xeon)."]}}